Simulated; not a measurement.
{"formula": "Cd2Sn2AsP3", "space_group": "C2", "property": "lattice thermal conductivity", "of": {"temperature_K": 300}, "method": {"name": "the phonons' Boltzmann equation with three-phonon, four-phonon and isotope scattering, and wave-like tunnelling between branches, on forces from r²SCAN+rVV10", "program": "The DFT code, phono3py 4.13 and FourPhonon 1.3, with our own scripts for the force constants", "known_error": "In our test of r²SCAN near 300 K on 44 crystals that are bonded in three dimensions, it lay typically 13% above single crystals' measured values and 50% above polycrystals', and one in ten was off by a factor of 2."}, "notes": ["As and P are ordered here on sites with like surroundings, over which a real sample may mix them at random. The conductivity is the ordered model's. Scattering by disorder is left out, so the disordered alloy's may be several times lower, above all where it mixes unlike masses.", "The conductivity is a mean over directions, for the perfect lattice as it is at 0 K, whether or not that survives to this temperature.", "The force constants were fitted to the forces in 178 randomly displaced supercells, with Born charges found by perturbation theory with r²SCAN.", "The strongest bonds set the cubic forces' share, which says little of a loosely held atom.", "The carriers' medians are weighted by the heat that each mode carries, and that of the free path needn't be the product of the other two. These medians follow whichever modes still carry the heat, so more scattering can raise them.", "Branches are counted from the lowest at each wavevector.", "The phonons' mesh has 1,210 wavevectors, and a listed mode's share of the heat is that of all its equivalent wavevectors together. The modes nearest Γ also stand for the longer waves that the mesh misses, so their shares, and those of the lowest frequencies, depend on the mesh. The four-phonon rates are sampled at random, so the lifetime and share of a mode that is scattered mostly that way can be far off.", "The grains' walls are taken to scatter every phonon. The values by axis within one grain have the bulk crystal's tunnelling.", "Wavevectors q are in the reciprocal axes of the conventional cell.", "The values leave out spin–orbit coupling."], "caution": "The crystal's structure or ground state is in some doubt; see the notes after the results.", "values": {"conductivity_W_per_m_K": 12, "conductivity_by_axis_W_per_m_K": {"a": 12, "b": 11, "c": 12}, "principal_conductivities_W_per_m_K": [11, 12, 13], "isotopically_pure_conductivity_W_per_m_K": 12, "conductivity_in_100_nm_grains_W_per_m_K": 4.2, "conductivity_by_axis_within_one_100_nm_grain_W_per_m_K": {"a": 4.1, "b": 4.0, "c": 4.3}, "frequency_below_which_heat_is_carried_in_100_nm_grains_cm-1": {"50%": 50, "90%": 115}, "percent_of_heat_by_the_lowest_three_branches_in_100_nm_grains": 55, "lattice_thermal_diffusivity_mm2_per_s": 8.1, "isochoric_heat_capacity_MJ_per_m3_K": 1.47, "heat_carriers": {"median_free_path_nm": 310, "median_speed_km_per_s": 2.4, "median_lifetime_ps": 140, "percent_of_heat_capacity_that_carries_half_the_heat": 0.52}, "frequency_below_which_heat_is_carried_cm-1": {"50%": 34, "90%": 79}, "percent_of_heat_by_frequency_cm-1": {"0 to 20": 18, "20 to 40": 49, "40 to 60": 16, "60 to 80": 7, "80 to 100": 4, "100 to 120": 3, "over 120": 3}, "percent_of_heat_by_branch": {"1": 29, "2": 29, "3": 23, "4": 1, "5": 2, "6": 2, "7 to 24": 13}, "modes_that_carry_the_most_heat": [{"branch": 3, "at": "q = (0, 0, 1/11)", "equivalent_wavevectors": 2, "frequency_cm-1": 26, "speed_km_per_s": 4.5, "lifetime_ps": 310, "percent_of_heat": 3.2}, {"branch": 3, "at": "q = (0, 1/11, 1/11)", "equivalent_wavevectors": 4, "frequency_cm-1": 37, "speed_km_per_s": 4.6, "lifetime_ps": 150, "percent_of_heat": 2.9}, {"branch": 3, "at": "q = (0, 1/11, 0)", "equivalent_wavevectors": 2, "frequency_cm-1": 22, "speed_km_per_s": 4.2, "lifetime_ps": 320, "percent_of_heat": 2.8}, {"branch": 3, "at": "q = (1/5, 0, −1/11)", "equivalent_wavevectors": 2, "frequency_cm-1": 28, "speed_km_per_s": 4.5, "lifetime_ps": 260, "percent_of_heat": 2.7}, {"branch": 3, "at": "q = (1/5, 1/11, −1/11)", "equivalent_wavevectors": 4, "frequency_cm-1": 38, "speed_km_per_s": 4.5, "lifetime_ps": 140, "percent_of_heat": 2.5}, {"branch": 3, "at": "q = (1/5, 0, 0)", "equivalent_wavevectors": 2, "frequency_cm-1": 24, "speed_km_per_s": 4.1, "lifetime_ps": 290, "percent_of_heat": 2.5}, {"branch": 3, "at": "q = (1/5, 1/11, 0)", "equivalent_wavevectors": 4, "frequency_cm-1": 35, "speed_km_per_s": 4.3, "lifetime_ps": 140, "percent_of_heat": 2.3}, {"branch": 2, "at": "q = (0, 1/11, 1/11)", "equivalent_wavevectors": 4, "frequency_cm-1": 19, "speed_km_per_s": 2.9, "lifetime_ps": 250, "percent_of_heat": 1.8}], "heat_capacity_weighted_anharmonic_linewidth_percent_of_frequency": 0.87, "cubic_forces_at_classical_thermal_displacements_percent_of_harmonic": 18, "four_phonon_percent_of_heat_carrying_phonons_scattering": 18, "tunnelling_percent_of_conductivity": 0}, "structure": {"cell": {"a": 13.079, "b": 5.939, "c": 5.977, "beta": 116.97}, "sites": [["Cd", "4c", 0.1297, 0, 0.8697], ["Sn", "4c", 0.1256, 0.511, 0.3785], ["As", "2a", 0, 0.2561, 0], ["P", "2b", 0, 0.751, 0.5], ["P", "4c", 0.2505, 0.2596, 0.7409]], "relaxed_in": "r²SCAN+rVV10", "starting_structure": "a calculated one from the Open Quantum Materials Database"}, "ground_state": {"method": "r²SCAN+rVV10", "program": "dft", "energy_above_hull_meV_per_atom": 2, "magnetic_order": "none"}, "notes_on_the_results": {"notes": ["The direction of the lowest principal value lies along b.", "The conductivity would be 25% higher without four-phonon scattering, and 1% lower in the relaxation-time approximation.", "Our own correction for the longest sound waves, which phono3py's mesh samples poorly, gives 16% of the conductivity.", "By the fitted force constants, the lowest optical mode at Γ is 52 cm⁻¹, with 65% of its kinetic energy on Cd and 17% on Sn; and the lowest mode of the waves that double the cell, at q = (1/2, 1/2, 1/2), is 44 cm⁻¹, with 60% of its kinetic energy on Cd, 19% on As and 15% on Sn.", "A separate calculation of its harmonic spectrum, by frozen waves, found no imaginary mode at its own wavevectors.", "The remaining notes are on the crystal's structure and ground state.", "At its size, the gap in r²SCAN+rVV10 is typically 20 to 40% too narrow, by our tests, and can be under half the real one."]}, "run_times": {"this_property": ["Drawing of randomly displaced supercells: 2 s on 4 vCPUs (AMD EPYC).", "r²SCAN+rVV10 single point, 128 runs: from 9 s (24 atoms, 12 k-points) to 1.7 min (40 atoms, 12 k-points) on 4 vCPUs, summing to 67 min.", "r²SCAN+rVV10 single point, 49 runs: from 6 s (32 atoms, 2×2×2 k-mesh) to 43 s (40 atoms, 9 k-points) on 16 vCPUs, summing to 11 min.", "r²SCAN+rVV10 single point, 5 runs: from 3 s to 4 s (both of those: 40 atoms, 12 k-points) on one H100 GPU, summing to 17 s.", "r²SCAN DFPT permittivity and Born charges with their ground state (8 atoms, 200 k-points, further k-points of its own for the field's response): 2.1 min on 16 vCPUs (AMD EPYC).", "phono3py and FourPhonon, phonon Boltzmann transport with three-phonon scattering and randomly sampled four-phonon processes, after a fit of force constants to given forces (8 atoms, 1,210 three-phonon q-points): 5.8 min on 16 vCPUs (Intel Xeon).", "Together these used 9.5 vCPU-hours and 17 s of an H100."]}}